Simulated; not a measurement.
{"formula": "La3Ru2Si4", "space_group": "C2/m", "property": "orbital make-up of the electronic states", "method": {"name": "r²SCAN, with Löwdin's projections of the states", "program": "our DFT code", "known_error": "In our tests on 61 crystals, our DFT code and VASP agreed within 0.05 eV on a centre and 1 point on a share nine times in ten, but another choice of orbitals often changes a share by 10 to 60% of itself, and typically moves a centre by 0.1 eV, or by 0.3 for an early metal's d and 0.7 for a metal's p."}, "notes": ["Our DFT code projects the states on free atoms' orbitals, made orthogonal by Löwdin's method, and our own script averages over energy, so counts and shares are approximate.", "A shell's centre is the mean energy of the middle 80% of its filled states, over all its element's atoms, and its marks are the means around their 10% and 90% points. Its count includes its share of the bonds, so a formally empty shell has one too.", "Energies are from the Fermi level, and states are counted down to −12 eV, or −17 for La 5d and Si 3p. A shell may have gaps between its marks, so its centre is a mean and needn't be a level. Weight in a distant band can pull a mark far out, and the centre too.", "Densities of states are of both spins, and are converged to about 5%, except beside narrow peaks and in dips. Those at the Fermi level are averaged over about 0.1 eV, so beside a steep edge they take in its tail.", "The rest of the states lies in shells that aren't named, such as most elements' outer s, or in no orbital, as between the atoms. Most metals' empty p shells aren't projected on, so their neighbours' counts and shares take in part of that weight.", "The d shell of La is wide enough to take in part of the neighbours' states, so its weight in the filled states and at the Fermi level can be too high.", "The f shell of La is empty in the free atom, so its count is mixed in from other states, and its weight in the filled states and at the Fermi level depends much on the projection."], "values": {"filled_shells": {"La 5d": {"electrons_per_atom": 2.2, "centre_eV": -2.31, "lower_mark_eV": -7.2, "upper_mark_eV": -0.3}, "La 4f": {"electrons_per_atom": 0.2, "centre_eV": -1.63, "lower_mark_eV": -4.9, "upper_mark_eV": -0.2}, "Ru 4d": {"electrons_per_atom": 7.5, "centre_eV": -2.44, "lower_mark_eV": -4.6, "upper_mark_eV": -0.7}, "Si 3p": {"electrons_per_atom": 2.7, "centre_eV": -2.75, "lower_mark_eV": -5.2, "upper_mark_eV": -0.7}}, "states_at_the_fermi_level_per_eV_per_atom": 0.59, "mean_states_per_eV_per_atom_in_ranges_from_the_fermi_level": {"−1.5 to 0 eV": 0.75, "−0.3 to 0 eV": 0.63, "0 to 0.3 eV": 0.56, "0 to 1.5 eV": 0.55}, "shares_at_the_fermi_level_percent": {"La 5d": 39, "Ru 4d": 26, "Si 3p": 22, "La 4f": 5, "the rest": 9}, "states_at_the_fermi_level_per_eV_per_atom_of_its_element": {"La 5d": 0.68, "La 4f": 0.091, "Ru 4d": 0.69, "Si 3p": 0.29}}, "structure": {"cell": {"a": 11.601, "b": 4.202, "c": 8.317, "beta": 108.47}, "sites": [["La", "2a", 0, 0, 0], ["La", "4i", 0.3947, 0, 0.3108], ["Ru", "4i", 0.3012, 0, 0.6432], ["Si", "4i", 0.1217, 0, 0.3982], ["Si", "4i", 0.2768, 0, 0.9215]], "relaxed_in": "r²SCAN", "starting_structure": "a calculated one from the Alexandria database"}, "ground_state": {"method": "r²SCAN", "program": "our DFT code", "energy_above_hull_meV_per_atom": 83, "magnetic_order": "none"}, "notes_on_the_results": {"notes": ["Within 1.5 eV of the Fermi level the density of states, per eV and atom and averaged over about 0.1 eV, is highest (0.88) at −0.55 eV. Within 1.5 eV of the Fermi level it is lowest (0.42) at +0.45 eV."]}, "run_times": {"this_property": ["Our DFT code, r²SCAN single point with density of states (9 atoms, 405 k-points, 2,601-point k-mesh for the density of states): 58 s on 16 vCPUs (AMD EPYC)."]}}